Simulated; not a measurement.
{"formula": "InGa2Sb3", "space_group": "Cc", "property": "electronic permittivity and Born charges", "method": {"name": "HSE06 perturbation theory, with the ions held, on the structure from r²SCAN+rVV10", "program": "dft", "known_error": "In our tests of HSE06 on 19 crystals without moments, the electronic permittivity was typically 2% from the measured one, and at worst 35% too low."}, "notes": ["The structure's stability wasn't tested in HSE06.", "The remaining notes are on the crystal's structure and ground state.", "The ground state's two gaps alone don't show whether spin–orbit coupling has inverted the bands.", "With spin–orbit coupling a gap in r²SCAN+rVV10 is usually too narrow, unless the bands are inverted, so it needn't be nearer the real one than the gap without."], "caution": "Some of these results are doubtful; see the notes after them.", "values": {"electronic_permittivity": null, "refractive_index": null, "principal_refractive_indices": null, "birefringence": null, "reflectance_below_the_gap": null, "electronic_polarisability_Å3_per_formula_unit": null, "electronic_permittivity_tensor": null, "born_charges_e": null}, "structure": {"cell": {"a": 7.64, "b": 13.249, "c": 7.629, "beta": 109.3}, "sites": [["In", "4a", 0, 0.0855, 0], ["Ga", "4a", 0.0002, 0.4168, -0.0002], ["Ga", "4a", 0.4995, 0.246, 0.9993], ["Sb", "4a", 0.3652, 0.4079, 0.1119], ["Sb", "4a", 0.3684, 0.2412, 0.6294], ["Sb", "4a", 0.3898, 0.0817, 0.1312]], "relaxed_in": "r²SCAN+rVV10", "starting_structure": "a calculated one from the Alexandria database"}, "ground_state": {"method": "r²SCAN+rVV10", "program": "dft", "energy_above_hull_meV_per_atom": 7, "magnetic_order": "none"}, "notes_on_the_results": {"notes": ["The numbers that follow are only as calculated, and are too unsure to count as results. The response to a field didn't converge with the k-points of our usual mesh, and no finer one was run.", "Electronic permittivity ε∞, with the ions held: 12.65 along b, and from 12.36 to 12.79 in the plane of a and c, with a mean of 12.60. Well below the gap and above the vibrations, the mean gives a refractive index of 3.550, and the birefringence is 0.060.", "Born charges in e, as means over directions: In +2.16, Ga1 +1.92, Ga2 +1.95, Sb1 −2.08, Sb2 −1.97, Sb3 −1.98.", "Where the gap without exact exchange is narrow or closed, as it is here, HSE06's electronic permittivity can be far off.", "Spin–orbit coupling more than halves the gap in r²SCAN+rVV10, so these values, which leave it out, may be far off.", "The remaining notes are on the crystal's structure and ground state.", "In r²SCAN+rVV10, a gap as narrow as this crystal's is often half the real one, or less."]}, "run_times": {"this_property": ["HSE06 single point (12 atoms, 3×3×3 k-mesh): 41 s on 16 vCPUs (AMD EPYC).", "HSE06 DFPT permittivity and Born charges with their ground state (12 atoms, 3×3×3 k-mesh): 17 min on 32 vCPUs (AMD EPYC).", "Together these used 9.1 vCPU-hours."]}}